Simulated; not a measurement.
{"formula": "SrZn(OH)4·H2O", "space_group": "P-1", "property": "Seebeck coefficient against doping and temperature", "of": {"carriers": "holes"}, "method": {"name": "Boltzmann equation at a constant relaxation time, on HSE06's bands with spin–orbit coupling, as our own script fitted them to its levels and r²SCAN's", "program": "The DFT code and BoltzTraP2 26.3.1", "known_error": "In our only tests with gaps over 1 eV in r²SCAN, on three oxides and TiCoSb, whose gaps reach 2.2 eV, it fell short of all 14 measured coefficients, typically by a third."}, "notes": ["BoltzTraP2 interpolated the bands from 274 k-points that symmetry leaves distinct, and misses further points near the edges by about 1 meV.", "Each mass is that of one parabolic band with as many holes and the same conductivity or Seebeck coefficient.", "The values without an axis are for grains of all orientations side by side. In so low a symmetry the axes are the conductivity's principal ones, which are found anew at each doping and temperature.", "While one sign of carrier conducts, the coefficient depends on how the relaxation time changes with energy, and not on its length. The second set of values has scattering in proportion to the density of states, which in doped crystals missed measurements by more, nearly always falling short, and sometimes had the wrong sign.", "Doping only moves the Fermi level in the static crystal's bands, which is crude at 10²¹ per cm³. Phonon drag and polarons are left out, and whether the crystal can be so doped or so heated isn't calculated.", "The remaining notes are on the crystal's structure and ground state.", "The gap in r²SCAN is typically 20 to 30% too narrow, by our tests."], "caution": "Some of these results are doubtful; see the notes after them.", "values": {"net_doping_per_cm3": [1e+18, 1e+19, 1e+20, 1e+21], "seebeck_coefficient_microvolt_per_K": {"300 K": [763, 565, 367, 173], "600 K": [823, 625, 427, 229], "900 K": [856, 657, 459, 260]}, "seebeck_coefficient_with_scattering_by_density_of_states_microvolt_per_K": {"300 K": [722, 524, 328, 141], "600 K": [796, 598, 400, 204], "900 K": [838, 640, 442, 244]}, "seebeck_coefficient_by_axis_microvolt_per_K": {"best conducting": {"300 K": [757, 558, 361, 173], "600 K": [821, 622, 424, 226], "900 K": [850, 652, 453, 254]}, "second": {"300 K": [773, 575, 376, 173], "600 K": [822, 624, 426, 227], "900 K": [855, 656, 458, 260]}, "third": {"300 K": [765, 566, 368, 173], "600 K": [829, 631, 433, 236], "900 K": [866, 668, 469, 272]}}, "conductivity_over_relaxation_time_1e18_per_ohm_m_s": {"300 K": [0.0051, 0.051, 0.5, 4.6], "600 K": [0.0034, 0.034, 0.34, 3.2], "900 K": [0.0025, 0.025, 0.25, 2.4]}, "conductivity_over_relaxation_time_by_axis_1e18_per_ohm_m_s": {"best conducting": {"300 K": [0.0072, 0.071, 0.71, 6.4], "600 K": [0.0047, 0.047, 0.47, 4.4], "900 K": [0.0034, 0.034, 0.34, 3.2]}, "second": {"300 K": [0.0043, 0.043, 0.43, 3.9], "600 K": [0.003, 0.03, 0.29, 2.7], "900 K": [0.0022, 0.022, 0.22, 2.0]}, "third": {"300 K": [0.0037, 0.037, 0.37, 3.4], "600 K": [0.0026, 0.026, 0.26, 2.4], "900 K": [0.002, 0.02, 0.2, 1.9]}}, "fermi_level_below_the_valence_band_top_eV": {"300 K": [-0.17, -0.11, -0.05, 0.01], "600 K": [-0.4, -0.28, -0.16, -0.04], "900 K": [-0.65, -0.47, -0.29, -0.11]}, "conductivity_mass_in_electron_masses": {"300 K": [5.6, 5.6, 5.6, 6.2], "600 K": [8.3, 8.3, 8.3, 8.9], "900 K": [11, 11, 11, 12]}, "seebeck_mass_in_electron_masses": {"300 K": [8.1, 8.1, 8.0, 7.6], "600 K": [6.4, 6.4, 6.4, 6.1], "900 K": [5.5, 5.5, 5.5, 5.3]}, "highest_power_factor_over_relaxation_time_1e10_W_per_m_K2_s": {"300 K": 14, "600 K": 17, "900 K": 16}, "doping_at_that_power_factor_per_cm3": {"300 K": 9e+20, "600 K": 1e+21, "900 K": 1e+21}, "seebeck_coefficient_at_that_power_factor_microvolt_per_K": {"300 K": 182, "600 K": 229, "900 K": 260}, "gap_of_these_bands_eV": 5.54}, "structure": {"cell": {"a": 6.166, "b": 6.324, "c": 7.764, "alpha": 74.98, "beta": 65.69, "gamma": 71.86}, "sites": [["Sr", "2i", 0.058, 0.4071, 0.2523], ["Zn", "2i", 0.4049, 0.7608, 0.23], ["O", "2i", 0.1771, 0.7861, 0.106], ["O", "2i", 0.1829, 0.8961, 0.7098], ["O", "2i", 0.247, 0.3256, 0.9091], ["O", "2i", 0.2805, 0.5144, 0.4307], ["O", "2i", 0.3341, 0.0324, 0.3393], ["H", "2i", 0.0511, 0.017, 0.7782], ["H", "2i", 0.1813, 0.1985, 0.9255], ["H", "2i", 0.236, 0.8129, 0.9682], ["H", "2i", 0.234, 0.9575, 0.5692], ["H", "2i", 0.4194, 0.3987, 0.4448], ["H", "2i", 0.49, 0.0598, 0.3182]], "relaxed_in": "r²SCAN", "starting_structure": "a calculated one from the Materials Project"}, "ground_state": {"method": "r²SCAN", "program": "dft", "energy_above_hull_meV_per_atom": 0, "magnetic_order": "none"}, "notes_on_the_results": {"notes": ["The holes are so heavy that they may hop rather than move in bands, which the calculation assumes.", "The bands are r²SCAN's, corrected by a fit to HSE06's own levels at 40 k-points. Near the edges the fit misses a point that is left out of it by about 2 meV, on average.", "The bands have a gap of 5.54 eV, against a gap of 4.21 eV in r²SCAN with spin–orbit coupling.", "Within 0.3 eV of their top, the valence bands have maxima at the zone-boundary point k = (0, 0, 0.5) (one valley), at Γ (one valley, 0.03 eV lower), at Γ (one valley, 0.10 eV lower) and at a point near k = (−0.15, 0.07, 0.08) (2 valleys, 0.20 eV lower). Here k is in the reciprocal axes of the conventional cell. Valleys with a barrier of under 15 meV between them count as one.", "The highest power factor is sought among the dopings of 10¹⁷ to 10²¹ per cm³ that give the coefficient the carriers' own sign, and leave the Fermi level within 0.5 eV of the gap. At 600 and 900 K it is still rising at one of those limits."]}, "run_times": {"this_property": ["r²SCAN+SOC single point with band energies, 6 runs (26 atoms, 48 k-points): from 16 s (bands at 15 k-points) to 36 s (bands at 80 k-points) on 16 vCPUs, summing to 3.1 min.", "Gaussian-process model of a hybrid's correction to the bands, 3 runs: 1 to 2 s each on 4 vCPUs (AMD EPYC), summing to 5 s.", "HSE06+SOC single point with band energies, 2 runs (26 atoms, 18 k-points, light settings): 64 s (bands at 12 k-points) and 94 s (bands at 18 k-points) on 16 vCPUs (AMD EPYC).", "BoltzTraP2, band interpolation and Boltzmann transport (26 atoms, 12 bands, 274 irreducible k-points): 8 s on 4 vCPUs (AMD EPYC).", "BoltzTraP2, band interpolation and search for valleys (26 atoms, 12 bands, 274 irreducible k-points): 4 s on 4 vCPUs (AMD EPYC).", "Together these used 92 vCPU-minutes."]}}